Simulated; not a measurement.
{"formula": "MgAg4Sb", "space_group": "C2/m", "property": "optical response and colour of a metal", "method": {"name": "r²SCAN", "program": "dft", "known_error": "In our tests on 21 metals, its reflectance near 633 nm missed the measured one by 4 percentage points in the median, but by 19 to 28 in copper, TiN and AuAl₂, and in an earlier test by 38 in VN."}, "notes": ["The spectrum is that of independent particles, without local fields or spin–orbit coupling. The free electrons' damping isn't calculated, but taken as 0.1 eV. The transitions between bands are smeared by 0.1 eV, and their lifetimes, which would smooth peaks and dips, are left out.", "A reflectance is a flat surface's at normal incidence, and the colour is that of its mirror reflection in daylight. They and ε are means over polarisations. The film is free-standing and has that mean ε, and the sunlight is AM1.5G. The sphere is far smaller than the wavelength, and a value for a range is a mean over photon energy.", "r²SCAN puts the filled d bands of Ag too high, so any transitions from them begin too low, in a true metal by some tenths of an eV.", "The lowest plasmon is taken as the first energy at which ε₁ rises through zero with an ε₂ under 2, or under 5 if that zero is sharp. The strongest peak of energy loss can lie far higher. Over 8 eV ε₁ often grazes zero, so the plasmon can be many eV wide, and another zero could have counted. Its energy hasn't been tested against measurement."], "structure": {"cell": {"a": 5.207, "b": 9.094, "c": 5.068, "beta": 107.92}, "sites": [["Mg", "2a", 0, 0, 0], ["Ag", "4g", 0, 0.3228, 0], ["Ag", "4h", 0, 0.1655, 0.5], ["Sb", "2d", 0, 0.5, 0.5]], "relaxed_in": "r²SCAN", "starting_structure": "a calculated one from the Alexandria database"}, "values": {"unscreened_plasma_energy_of_free_electrons_eV": 5.19, "least_unscreened_plasma_energy_over_polarisations_eV": 4.15, "polarisation_of_plasmon_and_onset": "in the direction in which the crystal conducts best", "lowest_plasmon_eV": 9.1, "interband_onset_eV": null, "reflectance_percent": {"450 nm": 68, "550 nm": 70, "633 nm": 72, "650 nm": 73}, "permittivity_at_633_nm": {"ε1": -16, "ε2": 21}, "interband_ε2": {"0.5 eV": 60, "0.75 eV": 52, "1 eV": 53, "1.25 eV": 48, "1.5 eV": 39, "2 eV": 19, "3 eV": 8.7, "5 eV": 4.2}, "plasmonic_quality_−ε1/ε2_at_633_nm": 0.8, "colour_CIELAB": {"L*": 87, "a*": 1, "b*": 2, "C*": 2}, "sunlight_absorbed_by_an_opaque_piece_percent": 28, "daylight_through_a_10_nm_film_percent": 22, "width_of_hyperbolic_range_eV": 0.0, "absorption_of_a_small_sphere_in_water_um2_per_um3": {"400 to 700 nm": 15, "700 to 1350 nm": 2.8}, "mean_interband_ε2_from_800_to_2500_nm": 50}, "ground_state": {"method": "r²SCAN", "program": "dft", "energy_above_hull_meV_per_atom": 123, "magnetic_order": "none"}, "notes_on_the_results": {"notes": ["The free electrons' plasma energy is 5.19 eV (6.0 at 11° from c, 5.3 at 29° from a and 4.2 along b). The plasmon is given for light polarised in the direction in which the crystal conducts best. With the transitions between bands, the lowest plasmon lies at 9.10 eV, where that polarisation's ε₁ rises through zero and ε₂, with the free electrons' part, is 1.8.", "For light polarised in the direction in which the crystal conducts best, the ε₂ of the transitions between bands is already over 1 at 0.3 eV, the lowest energy that is looked at, so no onset is given. A clear window, in which it stays under 1 just above the plasmon, is looked for only where the plasmon lies under 5 eV.", "At 633 nm, depending on the polarisation, the reflectance runs from 66 to 76%, a contrast of 10 points.", "The absorption of a small sphere of it in water has no strong, clear peak between 0.5 and 5 eV, but rises to 117 μm² per μm³ by 5 eV. The sphere's plasmon needs ε₁ near −3.5 and a small ε₂.", "From 0.60 eV to 1.31 eV, ε₁ is negative for one polarisation and positive for another. But to count as hyperbolic it has to be larger in size than ε₂ in both, and no such range is 0.05 eV wide. Within that stretch it comes nearest at 0.86 eV, where ε is −53 + 62i nearly perpendicular to the ab plane and 27 + 41i along b."]}, "run_times": {"this_property": ["r²SCAN single point with independent-particle optics (6 atoms, 525 k-points, 86 bands, k·p interpolation between the k-points): 90 s on 4 vCPUs (Intel Xeon)."]}}